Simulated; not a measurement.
{"molecule": "MoCp(OH)", "what": "The cross section and rate for the ionisation of (cyclopentadienyl)(hydroxo)molybdenum by electrons, with its polarisability, in the gas", "formula": "C5H6MoO", "ligands": {"Cp": "cyclopentadienyl", "OH": "hydroxo"}, "about": "Each species is calculated as one molecule in vacuum, in its lowest form found. Molecules are chosen to fill series, and some have never been made.", "series": ["The ions of MCp(OH), in the gas", "The ions of Mo(OH)X, in the gas", "The ions of MoCpX, in the gas", "The ions of MoCpₙ(OH), in the gas", "The ions of MoCp₂₋ₙ(OH)ₙ, in the gas", "The ions of MoCp(OH)ₙ, in the gas"], "method": {"structure": "The lowest form found of the neutral, a triplet, from starts that the learned potential OrbMol-v2 proposed. It was relaxed in ωB97X-D3(BJ), in PySCF.", "cross_section": "The binary-encounter-Bethe (BEB) model of Kim and Rudd (Phys. Rev. A 50, 3954), a formula with no fitted constant, on the binding and kinetic energies of Hartree–Fock orbitals from PySCF 2.15.1. Those are in def2-TZVP. The level with the largest share (99%) of the orbital that ωB97X-D3(BJ)'s ion lacks is moved to ωB97M-V's vertical ionisation energy, as is any that lies above that, and the others keep Hartree–Fock's energies, which are often too deep. The rates depend strongly on those levels, so they're rougher than the peak. It's the total over all the ions that a collision gives, but leaves out excitation followed by autoionisation. Orbitals of like energies are listed together. Atoms beyond Ne have that basis uncontracted, and SBKJC core potentials, after Huo and Kim (Chem. Phys. Lett. 319, 576). Ionisation from those cores is left out.", "on_G₀W₀'s_levels": "The same sum, on ωB97X-D3(BJ)'s orbitals in that basis, with their binding energies from PySCF's G₀W₀ (density-fitted, by analytic continuation), and with no level moved. Each estimates a band of the photoelectron spectrum, without spin–orbit coupling, though beyond about 20 eV a real band often breaks up into satellites. Levels that DFT puts deeper than 40 eV only keep DFT's energies, and are marked so. A level's make-up is Löwdin's, in the free atoms' orbitals. Each spin has levels of its own, which only roughly stand for the ion's multiplets.", "dipole_and_polarisability": "ωB97M-V without its VV10 term, in PySCF, with all electrons in x2c-TZVPPall and diffuse functions. The polarisability is the electronic part alone, from the dipole in small static fields."}, "checks_against_measurements": ["On 1 measured peak cross section of a transition metal's compound, BEB on Hartree–Fock's levels is off by 0.30 Å² (2.0%), but that is too few to judge. BEB on G₀W₀'s levels is off by 9.7%.", "The rates, and the cross sections away from the peak, aren't checked.", "On 23 measured first photoelectron bands of transition metals' compounds (mostly closed shells), G₀W₀ is off by a mean of 0.25 eV (2.6%) and at most 0.7 eV, which passes the limit of 5% that was set beforehand. Their deeper levels aren't checked.", "On 16 measured polarisabilities (of hydrides, halides, three metallocenes and OsO4), ωB97M-V is off by a mean of 0.31 Å³ (3.6%), which passes the limit of 6% that was set beforehand, as do its trends. It had no case like this one, so this counts as unchecked."], "vertical_ionisation_energy_eV": {"ωB97M-V": 6.34, "PBE0-D3(BJ)": 6.23, "r²SCAN-D4": 6.21, "B2GP-PLYP-D3(BJ)": 6.32, "CCSD(T)": 6.35}, "Hartree–Fock_orbitals_[binding_eV,kinetic_eV,electrons]": [[7.0, 46.3, 1, "moved to the ionisation energy"], [8.2, 44.3, 1], [8.5, 48.4, 1], [9.2, 51.0, 1], [9.7, 33.3, 4], [13.1, 55.3, 4], [14.2, 29.3, 2], [14.5, 36.4, 4], [15.4, 33.7, 4], [18.1, 51.5, 2], [19.5, 28.1, 2], [20.3, 35.6, 4], [26.4, 41.3, 4], [31.8, 40.6, 2], [34.4, 73.4, 2], [47.5, 50.6, 2], [48.7, 48.5, 1], [51.2, 49.4, 3], [79.5, 32.9, 1], [82.0, 32.6, 1], [305.9, 435.9, 10], [558.4, 794.4, 2]], "BEB_cross_section_Å²": {"8 eV": 0.25, "10 eV": 0.933, "12 eV": 2.18, "15 eV": 4.06, "20 eV": 7.69, "30 eV": 12.9, "50 eV": 17.2, "70 eV": 18.2, "100 eV": 17.7, "200 eV": 14.2, "500 eV": 8.41, "1000 eV": 5.12}, "its_peak": {"eV": 74, "Å²": 18.2}, "BEB_rate_coefficient_for_Maxwellian_electrons_m³_per_s": {"kT = 2 eV": {"value": 1.2e-15, "with_the_methods'_highest_and_lowest_ionisation_energies": [1.2e-15, 1.3e-15]}, "kT = 3 eV": {"value": 6.7e-15, "with_the_methods'_highest_and_lowest_ionisation_energies": [6.6e-15, 6.8e-15]}, "kT = 5 eV": {"value": 3.2e-14, "with_the_methods'_highest_and_lowest_ionisation_energies": [3.2e-14, 3.3e-14]}, "kT = 10 eV": {"value": 1.4e-13, "with_the_methods'_highest_and_lowest_ionisation_energies": [1.4e-13, 1.4e-13]}}, "on_G₀W₀'s_levels": {"G₀W₀_levels_[binding_eV,kinetic_eV,electrons,make-up]": [[6.0, 46.0, 1, "83% Mo 4d"], [6.8, 41.7, 1, "62% Mo 4d, 25% Mo 5s"], [6.9, 47.4, 1, "87% Mo 4d"], [7.2, 50.0, 1, "91% Mo 4d"], [9.5, 36.9, 4, "76% C 2p"], [11.7, 55.0, 4, "78% O 2p"], [13.0, 30.7, 2, "85% C 2p"], [13.2, 36.9, 4, "77% C 2p"], [14.0, 34.5, 4, "66% C 2p, 26% H 1s"], [16.5, 52.6, 2, "60% O 2p"], [17.7, 28.7, 2, "48% C 2p, 29% H 1s"], [18.1, 36.5, 4, "48% C 2p, 26% C 2s"], [22.6, 42.2, 4, "54% C 2s, 28% C 2p"], [26.9, 41.4, 2, "60% C 2s, 22% C 2p"], [29.3, 73.9, 2, "72% O 2s"], [43.2, 50.4, 2, "99% Mo 4p", "DFT's"], [44.6, 49.5, 3, "97% Mo 4p", "DFT's"], [45.8, 49.1, 1, "94% Mo 4p", "DFT's"], [71.4, 33.1, 2, "96% Mo 4s", "DFT's"], [279.9, 435.5, 10, "99% C 1s", "DFT's"], [522.4, 793.8, 2, "100% O 1s", "DFT's"]], "BEB_cross_section_Å²": {"8 eV": 0.703, "10 eV": 1.88, "12 eV": 3.36, "15 eV": 5.99, "20 eV": 10.3, "30 eV": 16.2, "50 eV": 20.7, "70 eV": 21.5, "100 eV": 20.8, "200 eV": 16.4, "500 eV": 9.6, "1000 eV": 5.81}, "its_peak": {"eV": 70, "Å²": 21.5}, "BEB_rate_coefficient_for_Maxwellian_electrons_m³_per_s": {"kT = 2 eV": 2.2e-15, "kT = 3 eV": 1e-14, "kT = 5 eV": 4.6e-14, "kT = 10 eV": 1.8e-13}, "agreement": "Its first level, at 6.04 eV, is 5% below ωB97M-V's vertical ionisation energy. Its peak is 18% above that on Hartree–Fock's levels, and its rate at kT = 3 eV is 58% above theirs."}, "in_ωB97M-V": {"dipole_moment_D": 0.1, "mean_polarisability_Å³": 14.1}, "atoms_in_ωB97X-D3(BJ)_Å": "Mo 0.000 0.000 0.000; C 2.155 -0.401 0.773; C 2.206 0.192 -0.512; C 1.502 -0.660 -1.432; C 1.009 -1.796 -0.678; C 1.420 -1.612 0.690; H 2.550 0.039 1.689; H 2.687 1.139 -0.755; H 1.435 -0.521 -2.510; H 0.509 -2.674 -1.085; H 1.212 -2.287 1.520; O -1.712 0.764 0.093; H -2.625 1.002 -0.067", "run_times": ["ωB97X-D3(BJ) relaxations of a neutral species, with its vibrations, and its single points in four functionals and with spin–orbit coupling, and its ions at that structure, its Hartree–Fock orbitals and its dipole in small fields, in PySCF (13 atoms): 1,822 s on 8 vCPUs (AMD EPYC).", "ωB97X-D3(BJ) single points of a neutral and its cation, with the neutral's Hartree–Fock orbitals and G0W0 levels, in PySCF (13 atoms): 146 s on 8 vCPUs (AMD EPYC)."]}